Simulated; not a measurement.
{"formula": "ErPS4", "space_group": "I4_1/acd", "property": "relaxed structure and formation energy", "method": {"name": "r²SCAN", "program": "our DFT code", "known_error": "On compounds of trivalent lanthanides with 4f in the core in our tests, it missed measured volumes by 1.5% and five formation enthalpies by 0.1 eV per atom on average. Its competing phases and elements may have used any of our builds. Put on one zero, their energies agreed within 0.13 meV per atom in nine of ten, but about one magnetic run in fifty ended in another state."}, "notes": ["A learned potential took the relaxation's first steps, and DFT finished it. No distortion of lower symmetry was looked for, except any that an order of spins or orbitals brings, so the crystal may be unstable against one.", "The hull is built from a list of measured and predicted phases of these elements, in the same method. Most of those were relaxed by a learned potential and then loosely by DFT, which in a few left the potential's cell as it was.", "A label such as Er1 counts that element's sites, in the structure's order.", "A real form can lie above another if it is made at high pressure or temperature. DFT can also misrank two forms, as r²SCAN puts rutile above anatase, and hcp Co above bcc.", "Er is calculated as trivalent, with its 4f electrons held in the core, so their moment and levels are left out. Its PAW file is pslibrary's, regenerated with an added f projector that was set by agreement with VASP.", "Holding 4f in the core leaves false steps in formation energy from one lanthanide to the next. The energy above the hull mostly cancels these steps. A frozen 4f shell overstates the lanthanides' contraction. In our r²SCAN tests against measured cells, insulators' volumes were typically 2% too large with Pr or Nd and 1 to 2% too small with Dy to Tm, against 0.5% too large with Y, La or Lu.", "The gap in r²SCAN is usually too narrow, but the 4f levels that are left out, above all Pr's and Tb's, can really lie inside a wide gap, and make the real one narrower still."], "caution": "Some of these results are doubtful; see the notes after them.", "values": {"formation_energy_eV_per_atom": -1.203, "energy_above_hull_meV_per_atom": 11, "band_gap_eV": 2.55, "gap_is_direct": false, "least_direct_gap_eV": 2.57, "density_g_per_cm3": 4.02, "volume_Å3_per_atom": 22.48, "magnetic_order_without_4f_moments": "none", "dimensions_of_bonding": 3, "is_polar": false, "nearest_neighbours_Å": {"P–S": 2.03, "Er–S": 2.79}, "neighbours": {"Er1": "8 S (4 at 2.79 and 4 at 2.99 Å)", "Er2": "8 S (4 at 2.87 and 4 at 2.89 Å)", "P": "4 S (2 at 2.03 and 2 at 2.04 Å)", "S1": "1 P at 2.03 Å and 2 Er at 2.79 and 2.89 Å", "S2": "1 P at 2.04 Å and 2 Er at 2.87 and 2.99 Å"}, "lowest_mixture_of_other_formulas": [{"formula": "P4S10", "space_group": "P-1", "share_of_atoms": 0.583, "formation_energy_eV_per_atom": -0.221, "structure_is_from": "the Materials Project"}, {"formula": "Er2S3", "space_group": "Ia-3", "share_of_atoms": 0.417, "formation_energy_eV_per_atom": -2.407, "structure_is_by_analogy": true}], "energy_above_that_mixture_meV_per_atom": -71}, "measured": ["Measured at an unlisted temperature: a = 10.611 Å and c = 18.947 Å (LeBret et al., Inorganica Chimica Acta 343, 141, 2003; COD 1534473). The relaxed volume is 1.1% larger. In the measured cell, the relaxed fractional coordinates put every atom within 0.03 Å of its measured place.", "Measured: volume 22.22 Å³/atom (diffraction)."], "structure": {"origin_choice": 2, "cell": {"a": 10.669, "c": 18.958}, "sites": [["Er", "8a", 0, 0.25, 0.375], ["Er", "8b", 0, 0.25, 0.125], ["P", "16e", 0.0374, 0, 0.25], ["S", "32g", 0.066, 0.995, 0.66], ["S", "32g", 0.0867, 0.1137, 0.0038]], "relaxed_in": "r²SCAN", "before_relaxation": {"source": "a measured one from the Crystallography Open Database", "space_group": "I4_1/acd", "origin_choice": 2, "cell": {"a": 10.611, "c": 18.947}, "sites": [["Er", "8a", 0, 0.25, 0.375], ["Er", "8b", 0, 0.25, 0.125], ["P", "16e", 0.0372, 0, 0.25], ["S", "32g", 0.0682, 0.9947, 0.6607], ["S", "32g", 0.0872, 0.1122, 0.0044]]}}, "notes_on_the_results": {"notes": ["Through its 8 S, each Er shares edges with 2 Er and 4 P, and corners with 4 Er. Through its 4 S, P shares edges with 4 Er.", "The formation energy is relative to hcp Er (taken without spin, though weak 5d moments would lower that metal by about 20 meV per atom in r²SCAN with 4f frozen), black P (measured enthalpies usually start from red P or else from white P, which lies higher) and orthorhombic S₈.", "The crystal lies 11 meV per atom above another structure of this formula, one built by analogy with a form of LuPS₄, in space group P2_1/c. That structure has a formation energy of −1.214 eV per atom and 24.6 Å³ per atom, and is listed with 24 atoms in its primitive cell. On its own mesh of k-points, that structure's gap is 2.5 eV in r²SCAN.", "The Er₂S₃ in the mixture lies 11 meV per atom below a measured form, which is in space group P2_1/m (COD 1526828).", "The relaxed crystal is itself among the listed phases, one from the Materials Project, and the Materials Project or the COD lists a sample in its space group.", "No moments survive from a start with parallel spins.", "The band gap is indirect, from the zone-boundary point k = (0, 0, 1) to a point near k = (0.27, 0.07, 1). At their nearest, the two edges' k-points lie 0.16 Å⁻¹ apart. The least direct gap lies at a point near k = (0.2, 0, 1). Here k is in the reciprocal axes of the conventional cell."]}, "run_times": {"relaxation_and_ground_state": ["The learned potential PET-OMat, first guess at the structure, which DFT may not use (48 atoms): 7 s on 4 vCPUs (AMD EPYC).", "Our DFT code, r²SCAN single point, 2 runs (48 atoms): 14 s (16 k-points, spin-polarised) and 14 s (36 k-points) on 16 vCPUs (AMD EPYC).", "Our DFT code, r²SCAN relaxation (48 atoms, 16 k-points, 5 steps): 17 s on 16 vCPUs (AMD EPYC).", "Our DFT code, r²SCAN single point with band energies, 2 runs (48 atoms, 16 k-points): 15 s (bands at 12 k-points) and 32 s (bands at 32 k-points) on 16 vCPUs (AMD EPYC).", "Together these used 25 vCPU-minutes."]}}